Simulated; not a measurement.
{"material": "amorphous SiO₂/largely crystalline HfO₂ with an oxide layer of 75% Na and 25% Mo", "family": "dipole layers between amorphous silica and largely crystalline hafnia", "design": {"dopant": "Na", "codopant": "Mo", "share": 25}, "added_cations_1e14_per_cm2": {"Mo": 1.81, "Na": 5.44}, "method": "Learned potentials made this structure. NEP89 quenched the two films, and PET-MAD relaxed them, and then, with every mass set to 25 u, melted the middle of the stack at 5000 K, held it at 3200 K for 4.5 ps, cooled it to 1400 K in 9 ps and then to 100 K, and relaxed it. r²SCAN at 500 eV (PAW, Γ point, dipole correction) then relaxed it for up to 12 steps, towards 0.12 eV/Å. Atoms tagged 0 stayed where the potentials put them, and those tagged 2 moved as one body. The undoped stacks' and crystalline oxides' values were calculated beforehand in the DFT code, with the same PAW files. A threshold shift is the vacuum step of a blank, which is the same stack with a layer of HfO₂, less this stack's.", "check_against_measurements": "This method missed its check: for six elements, differences between mean shifts were 0.32 V off, where 0.25 was allowed and predicting no change gives 0.44. That supports a large change's direction, and not its size. The other quantities are unchecked. No measured shift was compared for Mo. No measured shift was compared for Na.", "limits": "There is no silicon channel, gate metal or fixed charge, and the layer was put at the interface by hand. The potentials have no explicit long-range electrostatics. PET-MAD's energies favour large dipoles more than r²SCAN's do, so it probably exaggerates differences between layers. The slab's free faces can set its gap. The melt's height is fixed by an assumed volume for each oxide, which the added thickness mostly repeats.", "note": "This is one small glass. Its step scatters from glass to glass by 0.6 to 1.2 V, depending on the layer, so only the mean of many is a prediction. A state's shares are as the DFT code divides it among the atoms, and another division would give other shares.", "zero_of_the_shifts": "The blank only adds HfO₂ to HfO₂, which should shift nothing, yet its vacuum step lies 0.26 ± 0.05 V from that of the stack with no layer, for an unknown cause. So the zero of these shifts is unsure by about that much, and those from the blank were mostly more negative than the measured ones.", "threshold_shift_of_all_cells_V": {"mean": -1.388, "standard_error": 0.07, "cells": 127, "mean_from_the_stack_with_no_layer": -1.122}, "r2SCAN": {"vacuum_step_hafnia_less_silica_eV": 0.072, "slab_gap_eV": 2.45, "highest_filled_state_shares": {"O": 0.95, "Si": 0.0, "Hf": 0.05, "Mo": 0.0, "Na": 0.0}, "lowest_empty_state_shares": {"O": 0.42, "Si": 0.01, "Hf": 0.02, "Mo": 0.56, "Na": 0.0}, "threshold_shift_V": -1.901, "largest_force_left_eV_per_angstrom": 0.155, "dopants": {"Mo": {"effective_coordination_number": 4.24, "oxygen_bond_angstrom": 1.805, "share_of_its_oxygens_on_Si": 0.11, "share_of_its_oxygens_on_Hf": 0.67}, "Na": {"effective_coordination_number": 4.16, "oxygen_bond_angstrom": 2.371, "share_of_its_oxygens_on_Si": 0.48, "share_of_its_oxygens_on_Hf": 0.57}}, "Si_O_Si_bridges": 44, "oxygens_on_one_Si": 8, "O_O_bonds": 0}, "structure_from_the_learned_potentials": {"cell_angstrom": [10.5, 10.5, 29.0], "elements": "O O Si O O Si O O O O Si Si O Si O O Si Si Si O Si O O O Si Si O O O O Si Si O O O O Si O O O O O Si O Si Si O Si O O O O Si O O O O O O O O Si O Si Si Si O O Si O O O O O Hf O O O O O O Hf Hf Hf Hf O Hf Hf O O O O O O O Hf O Hf O O O O O O Hf O Hf Hf O O Hf O Hf O O O O O Hf Hf Hf O O Hf O O O Hf O O O Hf Hf O O Hf O O O O Hf Hf O O O Mo O O O Na Na Na Na O Mo O O O Na Na O", "tags": "10011100110111100111001010010100011010000001010000110001011001111111010121122121211112211111222221211221122211222122111111112222111221221211222211111111111111111", "positions_angstrom": [[4.076, 7.607, 17.876], [4.109, 6.675, 7.556], [1.584, 4.051, 8.079], [6.239, 6.516, 16.401], [6.627, 5.934, 11.583], [2.586, 5.033, 13.259], [2.352, 7.379, 5.802], [8.678, 5.124, 7.696], [8.645, 4.384, 11.98], [8.904, 3.29, 9.752], [1.629, 8.667, 6.523], [8.224, 6.018, 12.105], [1.246, 8.026, 13.423], [1.42, 9.074, 9.66], [0.14, 2.32, 15.966], [1.655, 8.47, 8.149], [7.398, 9.168, 8.612], [4.719, 10.242, 12.356], [7.777, 0.418, 12.732], [4.814, 9.744, 15.871], [3.836, 0.393, 6.381], [2.869, 3.189, 7.611], [3.827, 8.899, 12.777], [0.127, 3.354, 7.915], [2.504, 7.95, 12.383], [7.943, 5.652, 6.332], [7.91, 9.407, 5.512], [10.394, 9.116, 10.18], [6.96, 10.434, 7.692], [2.204, 8.23, 10.811], [5.672, 6.67, 7.976], [6.789, 10.482, 6.071], [5.194, 10.15, 5.831], [2.011, 0.092, 9.621], [4.389, 0.795, 13.601], [5.534, 3.272, 6.737], [9.029, 8.852, 11.01], [0.074, 8.82, 6.035], [6.182, 8.06, 8.671], [6.534, 6.389, 6.644], [7.602, 4.289, 5.46], [2.514, 9.981, 6.129], [3.943, 3.288, 6.381], [4.254, 4.758, 10.781], [9.007, 8.393, 6.238], [4.292, 0.676, 15.282], [3.984, 0.674, 7.986], [2.973, 6.073, 6.55], [8.116, 2.613, 7.362], [3.692, 1.853, 5.627], [8.136, 1.67, 11.656], [3.036, 6.424, 12.527], [9.042, 3.619, 8.21], [3.614, 4.779, 5.727], [7.008, 1.477, 5.427], [4.348, 0.099, 10.796], [8.846, 6.849, 5.685], [3.65, 4.667, 14.361], [6.33, 10.15, 12.394], [8.65, 8.45, 7.836], [5.913, 5.393, 8.944], [3.478, 0.786, 9.573], [5.071, 1.926, 15.951], [8.016, 3.146, 11.07], [2.972, 3.772, 10.647], [5.822, 4.967, 10.511], [8.852, 7.221, 11.17], [6.465, 3.488, 10.754], [7.038, 2.917, 6.196], [7.838, 9.494, 10.096], [1.665, 5.462, 7.301], [1.82, 4.335, 9.668], [0.426, 5.965, 23.567], [6.333, 4.02, 17.642], [2.493, 4.243, 19.432], [8.066, 7.706, 21.558], [5.346, 0.711, 21.753], [1.082, 4.15, 17.881], [8.11, 2.455, 23.513], [6.309, 0.554, 18.211], [0.42, 2.465, 23.572], [5.216, 5.737, 18.113], [2.778, 7.656, 19.488], [10.288, 5.812, 17.951], [5.183, 2.4, 18.163], [0.419, 9.468, 23.573], [6.818, 4.206, 23.14], [10.266, 9.657, 18.203], [0.927, 6.53, 16.285], [6.652, 2.547, 19.66], [9.063, 4.051, 17.79], [9.213, 2.441, 19.889], [8.066, 4.204, 21.555], [8.11, 9.451, 23.519], [5.345, 4.211, 21.75], [1.568, 7.716, 23.144], [0.096, 0.713, 21.756], [2.503, 0.735, 19.439], [2.816, 7.722, 21.557], [3.925, 2.455, 19.848], [7.906, 8.642, 15.402], [8.066, 0.703, 21.56], [5.345, 7.714, 21.752], [9.024, 0.842, 17.818], [4.977, 9.519, 17.95], [0.093, 7.716, 21.757], [4.23, 2.462, 22.039], [6.816, 7.706, 23.143], [7.79, 1.115, 14.134], [0.573, 0.928, 13.68], [1.566, 0.716, 23.147], [8.115, 5.95, 23.513], [9.481, 2.46, 22.042], [9.378, 5.647, 19.793], [5.669, 2.459, 23.567], [2.862, 9.467, 23.518], [2.357, 3.794, 12.157], [1.404, 2.479, 19.706], [7.799, 4.3, 19.419], [0.068, 6.776, 14.561], [10.438, 2.492, 18.21], [8.877, 9.712, 12.378], [3.818, 4.174, 17.893], [7.875, 0.877, 19.501], [2.817, 4.214, 21.554], [2.867, 5.966, 23.508], [2.864, 2.469, 23.516], [9.483, 5.96, 22.041], [8.918, 6.144, 16.193], [3.79, 0.724, 17.938], [3.943, 5.888, 19.886], [9.479, 9.463, 22.045], [6.815, 0.706, 23.144], [4.037, 9.463, 19.842], [5.673, 5.96, 23.564], [4.234, 5.963, 22.036], [9.223, 9.792, 19.882], [0.095, 4.211, 21.756], [1.478, 6.195, 19.188], [1.488, 9.228, 19.232], [1.571, 4.213, 23.142], [4.229, 9.463, 22.043], [5.668, 9.459, 23.571], [2.816, 0.72, 21.561], [6.628, 5.899, 19.388], [7.762, 7.563, 16.705], [2.656, 0.782, 15.497], [3.402, 2.312, 10.125], [9.392, 7.857, 17.822], [7.458, 0.417, 16.107], [2.291, 4.508, 16.09], [7.775, 4.225, 15.928], [4.63, 7.518, 14.889], [1.081, 0.786, 17.906], [0.827, 0.784, 15.36], [6.806, 8.528, 17.952], [1.035, 5.194, 13.831], [8.748, 6.354, 13.58], [0.071, 3.14, 12.97], [5.127, 3.057, 13.919], [0.048, 9.784, 15.963]]}, "structure_after_r2SCAN": {"cell_angstrom": [10.5, 10.5, 29.0], "elements": "O O Si O O Si O O O O Si Si O Si O O Si Si Si O Si O O O Si Si O O O O Si Si O O O O Si O O O O O Si O Si Si O Si O O O O Si O O O O O O O O Si O Si Si Si O O Si O O O O O Hf O O O O O O Hf Hf Hf Hf O Hf Hf O O O O O O O Hf O Hf O O O O O O Hf O Hf Hf O O Hf O Hf O O O O O Hf Hf Hf O O Hf O O O Hf O O O Hf Hf O O Hf O O O O Hf Hf O O O Mo O O O Na Na Na Na O Mo O O O Na Na O", "tags": "10011100110111100111001010010100011010000001010000110001011001111111010121122121211112211111222221211221122211222122111111112222111221221211222211111111111111111", "positions_angstrom": [[3.671, 7.144, 17.438], [4.109, 6.675, 7.556], [1.584, 4.051, 8.079], [5.86, 6.031, 16.008], [6.606, 5.936, 11.551], [2.432, 5.102, 13.172], [2.352, 7.379, 5.802], [8.678, 5.124, 7.696], [8.623, 4.412, 11.974], [8.921, 3.297, 9.751], [1.629, 8.667, 6.523], [8.222, 6.056, 12.0], [1.388, 8.111, 13.33], [1.394, 9.124, 9.618], [-0.141, 1.885, 15.518], [1.655, 8.47, 8.149], [7.398, 9.168, 8.612], [4.739, 10.128, 12.182], [7.816, 0.389, 12.694], [4.551, 9.386, 15.478], [3.836, 0.393, 6.381], [2.869, 3.189, 7.611], [4.001, 8.693, 12.537], [0.127, 3.354, 7.915], [2.562, 7.922, 12.231], [7.943, 5.652, 6.332], [7.91, 9.407, 5.512], [10.373, 9.151, 10.128], [6.96, 10.434, 7.692], [2.215, 8.27, 10.7], [5.672, 6.67, 7.976], [6.789, 10.482, 6.071], [5.194, 10.15, 5.831], [1.967, 0.144, 9.574], [4.141, 0.621, 13.344], [5.534, 3.272, 6.737], [9.015, 8.831, 10.936], [0.074, 8.82, 6.035], [6.182, 8.06, 8.671], [6.534, 6.389, 6.644], [7.602, 4.289, 5.46], [2.514, 9.981, 6.129], [3.943, 3.288, 6.381], [4.264, 4.684, 10.77], [9.007, 8.393, 6.238], [3.967, 0.32, 14.994], [3.984, 0.674, 7.986], [2.973, 6.073, 6.55], [8.116, 2.613, 7.362], [3.692, 1.853, 5.627], [8.172, 1.68, 11.666], [2.936, 6.356, 12.262], [9.042, 3.619, 8.21], [3.614, 4.779, 5.727], [7.008, 1.477, 5.427], [4.394, -0.006, 10.63], [8.846, 6.849, 5.685], [3.506, 4.881, 14.319], [6.338, 10.21, 12.347], [8.65, 8.45, 7.836], [5.913, 5.393, 8.944], [3.461, 0.774, 9.544], [4.711, 1.582, 15.66], [8.033, 3.152, 11.07], [2.958, 3.733, 10.666], [5.82, 4.938, 10.5], [8.811, 7.199, 10.96], [6.491, 3.471, 10.713], [7.038, 2.917, 6.196], [7.828, 9.545, 10.076], [1.665, 5.462, 7.301], [1.83, 4.314, 9.668], [0.024, 5.5, 23.133], [5.972, 3.563, 17.28], [2.1, 3.787, 19.01], [7.664, 7.241, 21.124], [4.944, 0.246, 21.32], [0.703, 3.742, 17.411], [7.708, 1.989, 23.079], [5.929, 0.081, 17.841], [0.018, 2.0, 23.138], [4.858, 5.288, 17.72], [2.375, 7.188, 19.058], [9.863, 5.372, 17.607], [4.811, 1.946, 17.814], [0.017, 9.002, 23.14], [6.416, 3.74, 22.706], [9.887, 9.172, 17.774], [0.575, 6.506, 16.187], [6.282, 2.07, 19.279], [8.69, 3.569, 17.389], [8.85, 1.97, 19.442], [7.664, 3.738, 21.121], [7.708, 8.986, 23.085], [4.943, 3.746, 21.316], [1.166, 7.251, 22.711], [-0.306, 0.248, 21.322], [2.11, 0.253, 18.993], [2.414, 7.257, 21.124], [3.521, 1.985, 19.439], [7.461, 8.212, 15.096], [7.664, 0.237, 21.126], [4.943, 7.249, 21.318], [8.666, 0.354, 17.362], [4.606, 9.037, 17.558], [-0.309, 7.25, 21.324], [3.828, 1.996, 21.605], [6.414, 7.241, 22.709], [7.938, 1.007, 14.126], [0.417, 0.617, 13.268], [1.164, 0.25, 22.714], [7.713, 5.485, 23.079], [9.079, 1.995, 21.608], [8.973, 5.194, 19.385], [5.267, 1.994, 23.133], [2.46, 9.002, 23.084], [2.359, 3.741, 12.185], [1.019, 2.007, 19.212], [7.403, 3.815, 19.002], [-0.014, 7.06, 14.443], [10.075, 2.041, 17.74], [8.85, 9.631, 12.332], [3.454, 3.733, 17.51], [7.526, 0.413, 19.072], [2.415, 3.748, 21.12], [2.465, 5.501, 23.074], [2.462, 2.004, 23.082], [9.081, 5.494, 21.607], [8.519, 5.679, 15.901], [3.414, 0.261, 17.519], [3.56, 5.448, 19.462], [9.077, 8.997, 21.611], [6.413, 0.241, 22.711], [3.635, 8.997, 19.412], [5.271, 5.494, 23.13], [3.832, 5.497, 21.602], [8.877, 9.346, 19.447], [-0.307, 3.745, 21.322], [1.084, 5.701, 18.846], [1.098, 8.778, 18.813], [1.169, 3.748, 22.709], [3.827, 8.998, 21.609], [5.266, 8.994, 23.137], [2.414, 0.255, 21.127], [6.266, 5.439, 18.991], [7.358, 7.076, 16.371], [2.324, 0.321, 15.123], [3.395, 2.27, 10.158], [8.932, 7.424, 17.508], [7.018, -0.075, 15.741], [2.042, 4.758, 15.956], [7.439, 3.618, 15.554], [4.572, 7.088, 14.439], [0.709, 0.293, 17.393], [0.51, 0.33, 14.937], [6.375, 8.031, 17.627], [0.912, 5.337, 13.702], [8.791, 6.551, 13.396], [-0.124, 3.101, 13.272], [4.413, 2.924, 13.836], [-0.233, 9.182, 15.389]]}, "run_times": ["melt and quench of 2 cells with the learned potential PET-MAD, 64 runs (161 atoms): 1,928 to 7,036 s each on 4 vCPUs (AMD EPYC, Intel Xeon).", "r²SCAN relaxation, 127 runs (161 atoms): 103 to 718 s each on 16 vCPUs (AMD EPYC, Intel Xeon).", "HSE06 single point, 4 runs (161 atoms): 745 to 790 s each on 16 vCPUs (AMD EPYC, Intel Xeon)."]}